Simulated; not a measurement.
{"formula": "UBi", "space_group": "Pm-3m", "property": "Bader charges", "method": {"name": "r²SCAN+rVV10, with Bader's analysis of the density", "program": "our DFT code", "known_error": "In our tests on over 100 crystals, our DFT code's and VASP's mean charges of an element differed by 0.01 e in the median, and by about 0.3 e at most, in perchlorates, where our DFT code's match a calculation with all the electrons."}, "notes": ["A Bader charge is not an oxidation state: in a salt it's usually smaller, and in an alloy it also counts how the atoms share the space.", "Our own script averages the atoms' charges, and gives any maximum of the density on a bond between two like atoms of a non-metal or metalloid to those atoms.", "Electrons between the atoms, as in an electride, count as an atom's unless the density has a maximum there.", "The values leave out spin–orbit coupling.", "The remaining notes are on the crystal's structure and ground state.", "A partly filled 5f shell has several states in r²SCAN, and a calculation can end in one that is up to 0.1 eV per atom above the lowest, with another gap and another ranking of the magnetic orders. In our tests, r²SCAN's volumes for metals with moments on uranium ran from 4% too small to 7% too large.", "DFT can miss strong correlation in the 5f bands of uranium, so the real states at the Fermi level may be quite different.", "r²SCAN+rVV10 can give a metal moments that are too large, or that the real one lacks, and can choose the wrong order."], "caution": "The crystal's structure or ground state is in some doubt; see the notes after the results.", "structure": {"cell": {"a": 3.826}, "sites": [["U", "1a", 0, 0, 0], ["Bi", "1b", 0.5, 0.5, 0.5]], "relaxed_in": "r²SCAN+rVV10", "starting_structure": "a calculated one from the Open Quantum Materials Database"}, "values": {"mean_charges_e": {"U": 1.08, "Bi": -1.08}, "mean_basin_volumes_Å3": {"U": 24.9, "Bi": 31.1}}, "ground_state": {"method": "r²SCAN+rVV10", "program": "our DFT code", "energy_above_hull_meV_per_atom": 109, "magnetic_order": "ferromagnetic"}, "notes_on_the_results": {"notes": ["The remaining notes are on the crystal's structure and ground state.", "The crystal lies 109 meV per atom above another structure of this formula, in space group R-3m.", "The ground state's moments on uranium are the spins alone, without the orbital moments that spin–orbit coupling brings. The real moments on uranium, and their order, may be quite different, and in many such metals they vanish."]}, "run_times": {"this_property": ["Our DFT code, r²SCAN+rVV10 single point with Bader charges (2 atoms, 3,456 k-points, spin-polarised): 24 s on 4 vCPUs (AMD EPYC)."]}}